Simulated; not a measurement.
{"formula": "NiCo2F6", "space_group": "P4_2/mnm", "property": "altermagnetism and spin splitting", "method": {"name": "r²SCAN+U (U = 2.4 eV on Ni and 2.3 eV on Co)", "program": "dft", "known_error": "Its classing of a given order agreed with a second analysis for all 137 antiferromagnets in our tests, and r²SCAN overstated the largest splitting by 40% in the one metal that we set against photoemission (Yang et al., arXiv:2405.12575)."}, "notes": ["A mean splitting is over a k-mesh with points where symmetry allows no splitting, which in our tests made it typically 5% too low, and can hide most of a small one.", "The remaining notes are on the crystal's structure and ground state.", "In our tests on five chlorides and bromides, the gap in r²SCAN with a U was up to 1.5 eV too narrow. We have tested no fluoride, whose gap may be several eV too narrow.", "r²SCAN+U can choose the wrong magnetic order, or give one to a crystal that really has none."], "structure": {"cell": {"a": 4.683, "c": 9.443}, "sites": [["Ni", "2a", 0, 0, 0], ["Co", "4e", 0, 0, 0.3336], ["F", "4f", 0.3018, 0.3018, 0], ["F", "8j", 0.3048, 0.3048, 0.3359]], "relaxed_in": "r²SCAN+U (U = 2.4 eV on Ni and 2.3 eV on Co)", "starting_structure": "a calculated one from the Alexandria database"}, "values": {"is_altermagnet": true, "largest_spin_moment_within_a_sphere_μB": 2.64, "wave_type": "d", "mean_splitting_in_the_top_1_eV_of_filled_states_eV": 0.032, "mean_splitting_in_the_bottom_1_eV_of_empty_states_eV": 0.024, "largest_splitting_in_those_filled_states_eV": 0.196, "is_clearly_below_other_sorts_of_order": true, "best_other_order_less_best_altermagnet_meV_per_magnetic_atom": 2.6}, "ground_state": {"method": "r²SCAN+U", "program": "dft", "energy_above_hull_meV_per_atom": 0, "magnetic_order": "antiferromagnetic"}, "notes_on_the_results": {"notes": ["In the calculated order, spins are parallel out to 3.15 Å, and opposed in all of the Co–Ni pairs at 3.67 Å and in all of the Co–Co pairs at 3.67 Å. The real crystal's pattern can be another.", "It is an altermagnet, of d-wave type. No translation or inversion takes one spin's atoms to the other's, but a fourfold screw rotation does. So the two spins' bands are split, with a sign that changes across two surfaces through Γ. Of the orders that were searched, the best that isn't an altermagnet lies 3.2 meV per Ni or Co atom higher. An order that alternates from cell to cell is no altermagnet. For each of the 5 distinct ways to double the cell, the one that is most like this order was also run, with no atom moved from this order's own relaxed structure. The lowest of those, which alternates across the (001) planes, lies 2.6 meV per Ni or Co atom higher. The energy that is given for the best other order counts the lowest of the doubled cells too.", "The splittings leave out spin–orbit coupling, and are between each band and the same band of the other spin at its k-point. The largest splitting found in the top 1 eV of the filled states is 0.20 eV, between −1.07 and −0.87 eV from the valence top, at a point near k = (0.36, 0.21, 0.5). Bands are paired in order of energy, which understates a splitting where they cross. Here k is in the reciprocal axes of the conventional cell."]}, "run_times": {"this_property": ["r²SCAN+U single point (18 atoms, 128 k-points, spin-polarised): 22 s on 4 vCPUs (AMD EPYC).", "r²SCAN+U single point, 5 runs (36 atoms, 64 k-points, spin-polarised): 24 to 36 s each on 16 vCPUs (AMD EPYC), summing to 2.5 min.", "Together these used 42 vCPU-minutes."]}}